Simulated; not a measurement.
{"formula": "Cu3AsSe3S", "space_group": "Cm", "property": "band gap", "method": {"name": "HSE06, without phonons or spin–orbit coupling", "program": "dft", "known_error": "In our tests HSE06 closed several narrow gaps, of up to 0.3 eV, and an optical one of 0.75 eV. A zero can also be false where the real crystal has a lower symmetry."}, "notes": ["The calculation keeps the crystal's symmetry, so it could miss a gap that needs orbitals or charges to order, or atoms to pair.", "The remaining notes are on the crystal's structure and ground state.", "r²SCAN puts Cu's and Ag's filled d levels too high, so such a compound's gap is typically 0.6 to 1.1 eV too narrow, and can close."], "structure": {"cell": {"a": 7.74, "b": 7.788, "c": 6.665, "beta": 125.11}, "sites": [["Cu", "2a", 0, 0, 0], ["Cu", "4b", 0.0228, 0.2632, 0.5252], ["As", "2a", 0.5228, 0, 0.0101], ["Se", "2a", 0.1359, 0, 0.7512], ["Se", "4b", 0.1452, 0.2454, 0.2693], ["S", "2a", 0.6414, 0, 0.76]], "relaxed_in": "r²SCAN", "starting_structure": "a calculated one from the Open Quantum Materials Database"}, "values": {"band_gap_eV": 0.0}, "ground_state": {"method": "r²SCAN", "program": "dft", "energy_above_hull_meV_per_atom": 13, "band_gap_eV": 0.0, "magnetic_order": "none"}, "notes_on_the_results": {"notes": ["The bands touch, cross or nearly do, so any gap is under 0.05 eV.", "The band edges aren't followed once the gap has closed, so how far the bands overlap or have crossed is unknown."]}, "run_times": {"this_property": ["HSE06 single point with band energies (8 atoms, 100 k-points, bands at 4 k-points): 2.2 min on 16 vCPUs (AMD EPYC).", "HSE06 single point (8 atoms, 100 k-points): 58 s on 16 vCPUs (Intel Xeon).", "Together these used 51 vCPU-minutes."]}}